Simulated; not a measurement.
{"formula": "Y3GaSe6", "space_group": "Cmc2_1", "property": "electric field gradients and quadrupole couplings", "method": {"name": "r²SCAN+rVV10", "program": "dft", "known_error": "In our tests on 74 crystals, 83 quadrupole couplings of various elements lay typically 10% from the measured ones, and within 25% four times in five, though small ones can be far off."}, "notes": ["The gradients are for atoms at rest. Vzz is the tensor's principal value of largest size. A coupling is the size of eQVzz/h, for the isotope's tabulated quadrupole moment Q (Stone, IAEA, INDC(NDS)-0833, 2021). A site's number counts its element's sites in the structure's order.", "The remaining notes are on the crystal's structure and ground state.", "The gap in r²SCAN+rVV10 is typically 20 to 30% too narrow, by our tests."], "caution": "Some of these results are doubtful; see the notes after them.", "structure": {"cell": {"a": 11.151, "b": 13.799, "c": 6.703}, "sites": [["Y", "4a", 0, 0.0963, 0], ["Y", "8b", 0.1834, 0.4019, 0.1003], ["Ga", "4a", 0, 0.2974, 0.6357], ["Se", "4a", 0, 0.2811, 0.281], ["Se", "4a", 0, 0.4597, 0.7826], ["Se", "8b", 0.1632, 0.0351, 0.2984], ["Se", "8b", 0.1677, 0.2321, 0.8171]], "relaxed_in": "r²SCAN+rVV10", "starting_structure": "a calculated one from the Alexandria database"}, "values": {"sites": {"Y1": {"Vzz_1e21_V_per_m2": -3.91, "asymmetry": 0.7}, "Y2": {"Vzz_1e21_V_per_m2": -5.38, "asymmetry": 0.33}, "Ga": {"Vzz_1e21_V_per_m2": 2.67, "asymmetry": 0.79, "Vzz_axis": "along b", "isotope": "69Ga", "quadrupole_coupling_size_MHz": 11.1, "highest_NQR_line_MHz": 6.07}, "Se1": {"Vzz_1e21_V_per_m2": 24.6, "asymmetry": 0.13}, "Se2": {"Vzz_1e21_V_per_m2": 12.6, "asymmetry": 0.12}, "Se3": {"Vzz_1e21_V_per_m2": 2.59, "asymmetry": 0.92}, "Se4": {"Vzz_1e21_V_per_m2": 18.0, "asymmetry": 0.42}}}, "ground_state": {"method": "r²SCAN+rVV10", "program": "dft", "energy_above_hull_meV_per_atom": 10, "magnetic_order": "none"}, "notes_on_the_results": {"notes": ["By Löwdin's projections, Ga's p orbital along the axis of Vzz holds 0.57 electrons, and the two across it 0.60 each on average. These counts move charge from anions to cations, so they compare only between sites with like neighbours, and to about 0.03 electron. In our tests an imbalance of under 0.2 electron followed the gradient poorly.", "Where the asymmetry is near 1, Vzz's sign and axis say little."]}, "run_times": {"this_property": ["r²SCAN+rVV10 single point with electric field gradients (20 atoms, 90 k-points): 27 s on 16 vCPUs (AMD EPYC).", "r²SCAN+rVV10 single point (20 atoms, 90 k-points): 33 s on 16 vCPUs (AMD EPYC).", "Together these used 16 vCPU-minutes."]}}